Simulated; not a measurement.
{"formula": "Zn4BeS5", "space_group": "I-4m2", "property": "Seebeck coefficient against doping and temperature", "of": {"carriers": "holes"}, "method": {"name": "Boltzmann equation at a constant relaxation time, on HSE06's bands with spin–orbit coupling, as our own script fitted them to its levels and r²SCAN's", "program": "The DFT code and BoltzTraP2 26.3.1", "known_error": "In our only tests with gaps over 1 eV in r²SCAN, on three oxides and TiCoSb, whose gaps reach 2.2 eV, it fell short of all 14 measured coefficients, typically by a third. Our checks add no k-points between the lines that a note describes, so a value can occasionally be off by several times what they show, above all where many bands cross near an edge, as in a supercell."}, "notes": ["Each mass is that of one parabolic band with as many holes and the same conductivity or Seebeck coefficient.", "The values without an axis are for grains of all orientations side by side.", "While one sign of carrier conducts, the coefficient depends on how the relaxation time changes with energy, and not on its length. The second set of values has scattering in proportion to the density of states, which in doped crystals missed measurements by more, nearly always falling short, and sometimes had the wrong sign.", "Doping only moves the Fermi level in the static crystal's bands, which is crude at 10²¹ per cm³. Phonon drag and polarons are left out, and whether the crystal can be so doped or so heated isn't calculated.", "The remaining notes are on the crystal's structure and ground state.", "The gap in r²SCAN is typically 20 to 30% too narrow, by our tests."], "caution": "Some of these results are doubtful; see the notes after them.", "values": {"net_doping_per_cm3": [1e+18, 1e+19, 1e+20, 1e+21], "seebeck_coefficient_microvolt_per_K": {"300 K": [526, 333, 162, 48], "600 K": [640, 442, 252, 100], "900 K": [705, 507, 313, 146]}, "seebeck_coefficient_with_scattering_by_density_of_states_microvolt_per_K": {"300 K": [415, 228, 90, 26], "600 K": [547, 351, 171, 59], "900 K": [621, 424, 234, 92]}, "seebeck_coefficient_by_axis_microvolt_per_K": {"a": {"300 K": [528, 335, 165, 54], "600 K": [645, 448, 258, 105], "900 K": [710, 512, 318, 148]}, "c": {"300 K": [523, 329, 156, 25], "600 K": [624, 426, 234, 82], "900 K": [687, 489, 295, 137]}}, "conductivity_over_relaxation_time_1e18_per_ohm_m_s": {"300 K": [0.037, 0.37, 3.5, 24], "600 K": [0.031, 0.31, 3.0, 23], "900 K": [0.027, 0.27, 2.6, 22]}, "conductivity_over_relaxation_time_by_axis_1e18_per_ohm_m_s": {"a": {"300 K": [0.04, 0.4, 3.8, 28], "600 K": [0.034, 0.34, 3.3, 27], "900 K": [0.03, 0.3, 3.0, 27]}, "c": {"300 K": [0.032, 0.31, 2.9, 16], "600 K": [0.024, 0.24, 2.3, 15], "900 K": [0.019, 0.19, 1.9, 14]}}, "fermi_level_below_the_valence_band_top_eV": {"300 K": [-0.08, -0.02, 0.06, 0.21], "600 K": [-0.24, -0.12, 0.01, 0.2], "900 K": [-0.42, -0.24, -0.06, 0.18]}, "conductivity_mass_in_electron_masses": {"300 K": [0.76, 0.76, 0.81, 1.2], "600 K": [0.92, 0.92, 0.95, 1.2], "900 K": [1.1, 1.1, 1.1, 1.3]}, "seebeck_mass_in_electron_masses": {"300 K": [1.3, 1.3, 1.5, 1.6], "600 K": [1.6, 1.6, 1.6, 1.8], "900 K": [1.7, 1.7, 1.7, 2.0]}, "highest_power_factor_over_relaxation_time_1e10_W_per_m_K2_s": {"300 K": 9.7, "600 K": 25, "900 K": 48}, "doping_at_that_power_factor_per_cm3": {"300 K": 2e+20, "600 K": 4e+20, "900 K": 1e+21}, "seebeck_coefficient_at_that_power_factor_microvolt_per_K": {"300 K": 127, "600 K": 145, "900 K": 146}, "gap_of_these_bands_eV": 3.73}, "structure": {"cell": {"a": 3.726, "c": 26.625}, "sites": [["Zn", "4e", 0, 0, 0.1981], ["Zn", "4e", 0, 0, 0.4057], ["Be", "2a", 0, 0, 0], ["S", "2c", 0, 0.5, 0.25], ["S", "4f", 0, 0.5, 0.042], ["S", "4f", 0, 0.5, 0.6462]], "relaxed_in": "r²SCAN", "starting_structure": "a calculated one, made by putting other elements into a structure from the Materials Project or the Crystallography Open Database and relaxing it with the learned potential PET-OMat"}, "ground_state": {"method": "r²SCAN", "program": "dft", "energy_above_hull_meV_per_atom": 22, "magnetic_order": "none"}, "notes_on_the_results": {"notes": ["The bands are r²SCAN's, corrected by a fit to HSE06's own levels at 51 k-points. Near the edges the fit misses a point that is left out of it by about 2 meV, on average.", "The bands have a gap of 3.73 eV, against a gap of 3.08 eV in r²SCAN with spin–orbit coupling.", "The sums count the calculated bands' states within 1.2 eV of the band edges, with BoltzTraP2's limit on the Fermi function's argument (fd._FD_XMAX) set to 60. For the second set, our script finds the mean squared velocity at each energy in bins of 0.005 meV, on up to eight randomly shifted k-meshes.", "BoltzTraP2 interpolated the bands from 386 k-points that symmetry leaves distinct, and misses further points near the edges by about 1 meV. The crystal's lattice planes lie up to 13.3 Å apart, so each k-point near a band edge was put on a line of 16 across the zone, at right angles to those planes. As a check, the sums were repeated with lines of half as many, and with a Fourier series that is smoother from one line to the next, each time with other random shifts. That changes the given tables of Seebeck coefficients and conductivities by 3% or less, with a coefficient's size taken as at least 86 μV/K and at most 500.", "The highest power factor is sought among the dopings of 10¹⁷ to 10²¹ per cm³ that give the coefficient the carriers' own sign, and leave the Fermi level within 0.5 eV of the gap. At 900 K it is still rising at one of those limits."]}, "run_times": {"this_property": ["r²SCAN+SOC single point with band energies, 5 runs (10 atoms, 49 k-points): from 14 s (bands at 30 k-points) to 52 s (bands at 144 k-points) on 16 vCPUs, summing to 2.6 min.", "r²SCAN+SOC single point with band energies (10 atoms, 49 k-points, bands at 6 k-points): 9 s on 4 vCPUs (AMD EPYC).", "Gaussian-process model of a hybrid's correction to the bands, 3 runs: 2 s each on 4 vCPUs (AMD EPYC), summing to 6 s.", "HSE06+SOC single point with band energies, 2 runs (10 atoms, 25 k-points, light settings): 2.6 min (bands at 20 k-points) and 3.2 min (bands at 25 k-points) on 16 vCPUs (AMD EPYC).", "BoltzTraP2, band interpolation and Boltzmann transport, 3 runs (10 atoms, 20 bands): from 18 s (210 irreducible k-points) to 35 s (386 irreducible k-points) on 4 vCPUs (AMD EPYC), summing to 80 s.", "Together these used 2.3 vCPU-hours."]}}